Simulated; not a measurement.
{"formula": "Tb2Co3Ge5", "space_group": "Ibam", "property": "Bader charges", "method": {"name": "r²SCAN, with Bader's analysis of the density", "program": "our DFT code", "known_error": "In our tests on ten compounds of lanthanides with 4f in the core, our DFT code's charge on the lanthanide was 0.03 to 0.08 e higher than VASP's, and no other element's differed by more."}, "notes": ["Sites are numbered by element in the order of the structure's list, and are given only where an element's atoms differ by 0.05 e or more.", "A Bader charge is not an oxidation state: in a salt it's usually smaller, and in an alloy it also counts how the atoms share the space.", "Our own script averages the atoms' charges, and gives any maximum of the density on a bond between two like atoms of a non-metal or metalloid to those atoms.", "Electrons between the atoms, as in an electride, count as an atom's unless the density has a maximum there.", "The remaining notes are on the crystal's structure and ground state.", "Tb is calculated as trivalent, with its 4f electrons held in the core, so their moment and levels are left out. Its PAW file is pslibrary's, regenerated with an added f projector that was set by agreement with VASP.", "r²SCAN can give a metal moments that are too large, or that the real one lacks, and can choose the wrong order."], "values": {"mean_charges_e": {"Tb": 1.59, "Co": -0.4, "Ge": -0.4}, "charges_of_unlike_sites_e": {"Co1": -0.17, "Co2": -0.51, "Ge1": -0.31, "Ge2": -0.37, "Ge3": -0.46}, "mean_basin_volumes_Å3": {"Tb": 16.2, "Co": 13.8, "Ge": 17.5}}, "structure": {"cell": {"a": 9.606, "b": 11.617, "c": 5.775}, "sites": [["Tb", "8j", 0.2346, 0.3641, 0], ["Co", "4a", 0, 0, 0.25], ["Co", "8j", 0.1058, 0.6391, 0], ["Ge", "4b", 0.5, 0, 0.25], ["Ge", "8g", 0, 0.2284, 0.25], ["Ge", "8j", 0.1629, 0.095, 0]], "relaxed_in": "r²SCAN", "starting_structure": "a calculated one from the Materials Project"}, "ground_state": {"method": "r²SCAN", "program": "our DFT code", "energy_above_hull_meV_per_atom": 0, "magnetic_order_without_4f_moments": "ferromagnetic"}, "notes_on_the_results": {"notes": ["The remaining notes are on the crystal's structure and ground state.", "The crystal's relaxation began in space group C2/c with 20 atoms in the primitive cell, and ended within 0.03 Å of the higher symmetry of space group Ibam."]}, "run_times": {"this_property": ["Our DFT code, r²SCAN single point with Bader charges (20 atoms, 324 k-points, spin-polarised): 6.8 min on 16 vCPUs (Intel Xeon)."]}}